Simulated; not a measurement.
{"series": "H in the O vacancy + H on a nearby anion → the vacancy + H₂, in a cell of charge +2, at the vacancy that O222 leaves in a stack of amorphous HfO₂ on amorphous SiO₂, and in stacks of the same bonding, by the share of Zr among Hf and Zr", "what_changes": "the share of Zr among Hf and Zr", "about": "These values are gathered from the members' own records, and the series may have further members that aren't given here. A pair of members is compared in the methods that have both. The methods disagree on it if two put it in opposite orders, each by more than any stated margin, and it's otherwise too close to tell if one is within that margin. Signs are counted likewise. A percentage is null where the mean size is within the margin. Agreement between methods doesn't show that they're right.", "quantities": [{"quantity": "the barrier from the start, in eV", "methods_and_checks": ["Plane-wave PAW DFT, with waves that fade out about a cutoff of 510 eV and end at 561, the one k-point (¼, ¼, ¼) and 0.01 eV of Gaussian smearing. A learned potential proposed each route, and r²SCAN and HSE06 each relaxed its ends and its elastic band, unless a member's note says otherwise. The other hybrids are single points on HSE06's path, and the other functionals on r²SCAN's. Each member has its own lowest route, so the partner atoms can differ, as well as what the series changes. A route has a start and an end. Each is this route's own local minimum, with the reactants or the products side by side, and their lowest form can lie well under it. Against 10 measured activation energies of H₂'s reaction with dangling bonds and of the H's loss, with zero-point terms, HSE06 was 0.35 eV off on average (16% of their size). That missed our marks, but beat predicting no change between like cases. The others' mean misses were: HISS 0.36 eV (17%), r²SCAN 0.39 eV (18%). At the Si and Ge of a channel, its barriers counted from H₂ in the gas were on average 0.33 eV too low (21%), and its energies to free an H atom 0.48 eV too high (18%). Some of the measured barriers count from H₂ dissolved in the oxide, which could move that first error by 0.1 eV (6%) either way. Those are all in Si, SiGe, SiC or SiO₂, and no other material's, passivant's or step's energy was checked."], "members": [{"member": "0%: a vacancy of O, with amorphous HfO₂", "note": "In HSE06 and r²SCAN the program warned that an end may lie above its minimum, which would make the barrier from it too low. In HSE06 and r²SCAN an atom over 5 Å away moves by over 0.4 Å between the ends, so the energies may include a change in the stack itself. In r²SCAN the path dips at least 0.07 eV under its start on that side of the top, so the barrier from that dip is higher. In r²SCAN another route's start, with the reactants placed otherwise, lies 0.07 eV under this one's, so the barrier from there is that much higher. The two paths differ in whether Hf33–O195 changes, so some of the functionals' spread may come from that.", "HSE06": 0.74, "HISS": 0.88, "r²SCAN": 0.63}, {"member": "50%: a vacancy of O, with amorphous Hf₀.₅Zr₀.₅O₂", "note": "In HSE06 and r²SCAN an atom over 5 Å away moves by over 0.4 Å between the ends, so the energies may include a change in the stack itself. The two paths differ in whether Zr33–O195 and Hf24–O77 change, so some of the functionals' spread may come from that.", "HSE06": 1.25, "HISS": 1.44, "r²SCAN": 1.14}, {"member": "100%: a vacancy of O, with amorphous ZrO₂", "note": "In HSE06 and r²SCAN the program warned that an end may lie above its minimum, which would make the barrier from it too low. In HSE06 the path passes a well of at least 0.24 eV, so it is more than one step, and only one of its tops was climbed. The two paths differ in whether Zr39–O105 and Zr24–O77 change, so some of the functionals' spread may come from that.", "r²SCAN": 0.48}]}, {"quantity": "the reverse barrier, in eV", "methods_and_checks": ["Plane-wave PAW DFT, with waves that fade out about a cutoff of 510 eV and end at 561, the one k-point (¼, ¼, ¼) and 0.01 eV of Gaussian smearing. A learned potential proposed each route, and r²SCAN and HSE06 each relaxed its ends and its elastic band, unless a member's note says otherwise. The other hybrids are single points on HSE06's path, and the other functionals on r²SCAN's. Each member has its own lowest route, so the partner atoms can differ, as well as what the series changes. A route has a start and an end. Each is this route's own local minimum, with the reactants or the products side by side, and their lowest form can lie well under it. Against 10 measured activation energies of H₂'s reaction with dangling bonds and of the H's loss, with zero-point terms, HSE06 was 0.35 eV off on average (16% of their size). That missed our marks, but beat predicting no change between like cases. The others' mean misses were: HISS 0.36 eV (17%), r²SCAN 0.39 eV (18%). At the Si and Ge of a channel, its barriers counted from H₂ in the gas were on average 0.33 eV too low (21%), and its energies to free an H atom 0.48 eV too high (18%). Some of the measured barriers count from H₂ dissolved in the oxide, which could move that first error by 0.1 eV (6%) either way. Those are all in Si, SiGe, SiC or SiO₂, and no other material's, passivant's or step's energy was checked."], "members": [{"member": "0%: a vacancy of O, with amorphous HfO₂", "note": "In HSE06 and r²SCAN the program warned that an end may lie above its minimum, which would make the barrier from it too low. In HSE06 and r²SCAN an atom over 5 Å away moves by over 0.4 Å between the ends, so the energies may include a change in the stack itself. In r²SCAN the path dips at least 0.07 eV under its start on that side of the top, so the barrier from that dip is higher. In r²SCAN another route's start, with the reactants placed otherwise, lies 0.07 eV under this one's, so the barrier from there is that much higher. The two paths differ in whether Hf33–O195 changes, so some of the functionals' spread may come from that.", "HSE06": 0.89, "HISS": 0.93, "r²SCAN": 0.84}, {"member": "50%: a vacancy of O, with amorphous Hf₀.₅Zr₀.₅O₂", "note": "In HSE06 and r²SCAN an atom over 5 Å away moves by over 0.4 Å between the ends, so the energies may include a change in the stack itself. The two paths differ in whether Zr33–O195 and Hf24–O77 change, so some of the functionals' spread may come from that.", "HISS": 1.21, "r²SCAN": 0.99}, {"member": "100%: a vacancy of O, with amorphous ZrO₂", "note": "In HSE06 and r²SCAN the program warned that an end may lie above its minimum, which would make the barrier from it too low. In HSE06 the path passes a well of at least 0.24 eV, so it is more than one step, and only one of its tops was climbed. The two paths differ in whether Zr39–O105 and Zr24–O77 change, so some of the functionals' spread may come from that."}]}, {"quantity": "the reaction energy, in eV", "methods_and_checks": ["Plane-wave PAW DFT, with waves that fade out about a cutoff of 510 eV and end at 561, the one k-point (¼, ¼, ¼) and 0.01 eV of Gaussian smearing. A learned potential proposed each route, and r²SCAN and HSE06 each relaxed its ends and its elastic band, unless a member's note says otherwise. The other hybrids are single points on HSE06's path, and the other functionals on r²SCAN's. Each member has its own lowest route, so the partner atoms can differ, as well as what the series changes. A route has a start and an end. Each is this route's own local minimum, with the reactants or the products side by side, and their lowest form can lie well under it. Against 10 measured activation energies of H₂'s reaction with dangling bonds and of the H's loss, with zero-point terms, HSE06 was 0.35 eV off on average (16% of their size). That missed our marks, but beat predicting no change between like cases. The others' mean misses were: HISS 0.36 eV (17%), r²SCAN 0.39 eV (18%). At the Si and Ge of a channel, its barriers counted from H₂ in the gas were on average 0.33 eV too low (21%), and its energies to free an H atom 0.48 eV too high (18%). Some of the measured barriers count from H₂ dissolved in the oxide, which could move that first error by 0.1 eV (6%) either way. Those are all in Si, SiGe, SiC or SiO₂, and no other material's, passivant's or step's energy was checked."], "members": [{"member": "0%: a vacancy of O, with amorphous HfO₂", "note": "In HSE06 and r²SCAN the program warned that an end may lie above its minimum, which would make the barrier from it too low. In HSE06 and r²SCAN an atom over 5 Å away moves by over 0.4 Å between the ends, so the energies may include a change in the stack itself. In r²SCAN the path dips at least 0.07 eV under its start on that side of the top, so the barrier from that dip is higher. In r²SCAN another route's start, with the reactants placed otherwise, lies 0.07 eV under this one's, so the barrier from there is that much higher. The two paths differ in whether Hf33–O195 changes, so some of the functionals' spread may come from that.", "HSE06": -0.15, "HISS": -0.05, "r²SCAN": -0.21}, {"member": "50%: a vacancy of O, with amorphous Hf₀.₅Zr₀.₅O₂", "note": "In HSE06 and r²SCAN an atom over 5 Å away moves by over 0.4 Å between the ends, so the energies may include a change in the stack itself. The two paths differ in whether Zr33–O195 and Hf24–O77 change, so some of the functionals' spread may come from that.", "HSE06": 0.1, "HISS": 0.23, "r²SCAN": 0.16}, {"member": "100%: a vacancy of O, with amorphous ZrO₂", "note": "In HSE06 and r²SCAN the program warned that an end may lie above its minimum, which would make the barrier from it too low. In HSE06 the path passes a well of at least 0.24 eV, so it is more than one step, and only one of its tops was climbed. The two paths differ in whether Zr39–O105 and Zr24–O77 change, so some of the functionals' spread may come from that."}]}]}